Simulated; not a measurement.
{"material": "amorphous AlLaO₃ on Si", "family": "amorphous insulators on silicon, germanium and other cubic channels", "design": {"channel": "Si", "host": "Al", "guest": "La", "share": 0.5, "nitrogen": 0}, "what": "one cell of amorphous AlLaO₃", "formula": "Al21La21O63", "method": "Quenched from the melt with the learned potential PET-MAD, which also gave the vibrations, and relaxed with its cell in r²SCAN (our DFT code). The gap with vibrations is from one snapshot, so its difference from the gap at rest is noisy. A gap is at Γ. It passes over one filled level for every 20 anions, and up to as many empty ones that are spread over fewer than ten atoms. The optical permittivity is from r²SCAN in VASP.", "check_against_measurements": {"summary": "This method failed its check, against internal photoemission from one group on 12 channels and photoemission from seven groups on silicon. Between channels, a change in the insulator's conduction edge over the channel's valence edge was 0.68 eV off (root mean square), where 0.5 was allowed and predicting no change gives 0.70. A change of insulator was 0.69 eV off for electrons, against 0.64, and 0.87 for holes, against 0.92. Without silica, both were about twice as far off as predicting no change. Against internal photoemission, the conduction edges of insulators other than silica lay 0.5 eV too low on silicon, on average, and 0.5 eV too high on germanium. Barriers for holes were 0.7 eV too high on average, and Al₂O₃'s and HfO₂'s on silicon 0.9 to 2.3 eV too high. Nine of the alloy channels weren't compared, SiGe among them. The channel's gap, which the barrier for electrons subtracts, is unchecked, as are the density, the permittivity and the bonds.", "properties": {}}, "caveats": ["By our own rule, a cell is partly crystallised if its cations' strongest Bragg peak is over half a perfect crystal's. Glassy ones have 0.15 to 0.4 of it, and some lie between.", "The hybrid's gaps of these glasses can miss those of real films by about 2 eV either way. Silica's is 9.9 eV against a measured 8.9 (Afanas'ev and Stesmans, 2000)."], "quench_ps": 13.8, "partly_crystallised": false, "density_g_cm3": 4.924, "optical_permittivity_zz": 3.543, "gap_ev": {"r2scan": 4.278, "hse06": 5.325, "dielectric_dependent_pbe0": 6.351, "dielectric_dependent_pbe0_with_vibrations": 6.226}, "cations": {"Al": {"anions_around": 4.238, "median_bond_angstrom": 1.776}, "La": {"anions_around": 6.81, "median_bond_angstrom": 2.515}}, "largest_force_left_ev_angstrom": 0.02, "structure_from_learned_potential": {"lattice_angstrom": [[11.505, 0.0, 0.0], [0.0, 11.505, 0.0], [0.0, 0.0, 11.505]], "sites_fractional": [["O", 0.6328, 0.6918, 0.4976], ["O", 0.2413, 0.7911, 0.7175], ["O", 0.5771, 0.6267, 0.2576], ["O", 0.1214, 0.015, 0.3341], ["O", 0.3946, 0.9307, 0.5239], ["O", 0.8794, 0.4114, 0.9894], ["La", 0.806, 0.1142, 0.4344], ["La", 0.3601, 0.2691, 0.5023], ["La", 0.4283, 0.7554, 0.175], ["O", 0.633, 0.3249, 0.2561], ["Al", 0.0263, 0.7611, 0.061], ["O", 0.0738, 0.3915, 0.2272], ["O", 0.991, 0.9156, 0.7511], ["La", 0.9826, 0.0527, 0.9093], ["La", 0.3193, 0.0043, 0.6963], ["O", 0.1242, 0.5249, 0.9658], ["Al", 0.1119, 0.8279, 0.7963], ["La", 0.0776, 0.3272, 0.9615], ["O", 0.549, 0.9113, 0.1421], ["O", 0.8818, 0.2575, 0.3077], ["Al", 0.8253, 0.8085, 0.8997], ["Al", 0.2724, 0.501, 0.9941], ["Al", 0.5949, 0.4405, 0.8518], ["O", 0.502, 0.3996, 0.7319], ["O", 0.681, 0.3009, 0.5128], ["O", 0.8894, 0.8339, 0.5647], ["Al", 0.1143, 0.106, 0.4543], ["O", 0.9863, 0.1827, 0.0665], ["O", 0.4014, 0.5904, 0.6146], ["O", 0.2728, 0.5242, 0.4142], ["Al", 0.0083, 0.3262, 0.3525], ["O", 0.3285, 0.9105, 0.2827], ["O", 0.8704, 0.9827, 0.3042], ["O", 0.8867, 0.6463, 0.9124], ["La", 0.4059, 0.7269, 0.8374], ["O", 0.1684, 0.2126, 0.8225], ["Al", 0.6517, 0.3883, 0.3925], ["O", 0.9663, 0.6328, 0.1281], ["O", 0.9855, 0.1198, 0.5332], ["Al", 0.8949, 0.7102, 0.6565], ["O", 0.3718, 0.2155, 0.3033], ["O", 0.5886, 0.1702, 0.8693], ["O", 0.0102, 0.6216, 0.4221], ["La", 0.0712, 0.2776, 0.657], ["Al", 0.278, 0.9682, 0.9784], ["Al", 0.4127, 0.5769, 0.4529], ["Al", 0.322, 0.8462, 0.4228], ["O", 0.1139, 0.8095, 0.1809], ["O", 0.2168, 0.03, 0.105], ["O", 0.7432, 0.0182, 0.6237], ["La", 0.9756, 0.8329, 0.3851], ["O", 0.6083, 0.5929, 0.8286], ["Al", 0.8431, 0.9242, 0.6974], ["La", 0.6467, 0.5379, 0.6181], ["O", 0.3843, 0.0612, 0.9214], ["O", 0.6929, 0.7898, 0.9749], ["O", 0.3509, 0.8369, 0.9949], ["O", 0.0955, 0.739, 0.9239], ["O", 0.2792, 0.3472, 0.0294], ["O", 0.5187, 0.4628, 0.4414], ["O", 0.5014, 0.8893, 0.7545], ["O", 0.6231, 0.0108, 0.3929], ["La", 0.1785, 0.6411, 0.5697], ["Al", 0.0316, 0.6004, 0.8594], ["O", 0.7978, 0.9671, 0.8522], ["O", 0.3323, 0.5226, 0.8513], ["O", 0.1344, 0.2456, 0.3906], ["O", 0.4487, 0.1671, 0.6567], ["La", 0.5887, 0.8835, 0.5528], ["O", 0.4046, 0.7198, 0.4003], ["Al", 0.3678, 0.4736, 0.7102], ["La", 0.5863, 0.984, 0.9322], ["O", 0.3096, 0.5635, 0.1294], ["La", 0.2083, 0.2217, 0.1997], ["O", 0.8466, 0.5783, 0.602], ["O", 0.9146, 0.2392, 0.8078], ["O", 0.995, 0.4572, 0.7902], ["La", 0.5206, 0.0806, 0.2472], ["La", 0.5176, 0.4675, 0.1508], ["O", 0.7924, 0.7495, 0.3137], ["O", 0.2217, 0.126, 0.562], ["Al", 0.19, 0.937, 0.2237], ["O", 0.9754, 0.3967, 0.4837], ["La", 0.7995, 0.2531, 0.1281], ["O", 0.7136, 0.5544, 0.063], ["O", 0.7931, 0.7775, 0.7483], ["O", 0.7254, 0.3954, 0.7834], ["O", 0.4961, 0.6448, 0.0177], ["O", 0.5349, 0.3813, 0.9743], ["Al", 0.8633, 0.5592, 0.0393], ["Al", 0.8668, 0.3832, 0.8345], ["La", 0.3939, 0.2502, 0.8714], ["Al", 0.6384, 0.6493, 0.9712], ["O", 0.6907, 0.0911, 0.1188], ["Al", 0.8993, 0.5262, 0.4687], ["La", 0.1416, 0.5751, 0.2523], ["O", 0.2624, 0.3869, 0.646], ["O", 0.1722, 0.9565, 0.87], ["O", 0.7564, 0.5103, 0.3975], ["La", 0.7546, 0.8913, 0.1751], ["Al", 0.6877, 0.6517, 0.3579], ["O", 0.034, 0.6828, 0.7204], ["La", 0.6543, 0.1989, 0.6929], ["O", 0.9173, 0.8626, 0.021], ["O", 0.1802, 0.7982, 0.4542]]}, "structure_after_r2scan": {"lattice_angstrom": [[11.285, -0.105, -0.1], [-0.105, 11.758, -0.065], [-0.1, -0.065, 11.418]], "sites_fractional": [["O", 0.6152, 0.6736, 0.4903], ["O", 0.2488, 0.7979, 0.7172], ["O", 0.5427, 0.6118, 0.2846], ["O", 0.1313, 0.0276, 0.3319], ["O", 0.4004, 0.9652, 0.5135], ["O", 0.8716, 0.4147, 0.9845], ["La", 0.8069, 0.1047, 0.428], ["La", 0.3881, 0.2734, 0.5152], ["La", 0.4112, 0.7543, 0.17], ["O", 0.6238, 0.3373, 0.2506], ["Al", 0.03, 0.7606, 0.0587], ["O", 0.0657, 0.3849, 0.2225], ["O", 0.9873, 0.9025, 0.7514], ["La", 0.9787, 0.0464, 0.9072], ["La", 0.3221, 0.0086, 0.6956], ["O", 0.1124, 0.5223, 0.9726], ["Al", 0.1144, 0.8227, 0.795], ["La", 0.0731, 0.3245, 0.9674], ["O", 0.5457, 0.8993, 0.1417], ["O", 0.8671, 0.253, 0.3008], ["Al", 0.8222, 0.8017, 0.8962], ["Al", 0.2643, 0.5063, 0.9938], ["Al", 0.6006, 0.4354, 0.8568], ["O", 0.4948, 0.3998, 0.742], ["O", 0.661, 0.2744, 0.5018], ["O", 0.8861, 0.8256, 0.5595], ["Al", 0.117, 0.1125, 0.4565], ["O", 0.9688, 0.1814, 0.0558], ["O", 0.4127, 0.6036, 0.64], ["O", 0.3002, 0.5613, 0.3936], ["Al", 0.9966, 0.3225, 0.3473], ["O", 0.3312, 0.9183, 0.2773], ["O", 0.8807, 0.9712, 0.3048], ["O", 0.8868, 0.6441, 0.9107], ["La", 0.4129, 0.727, 0.8321], ["O", 0.1808, 0.2275, 0.8267], ["Al", 0.6479, 0.3812, 0.3957], ["O", 0.9691, 0.6375, 0.13], ["O", 0.9861, 0.1207, 0.5347], ["Al", 0.8999, 0.7077, 0.6544], ["O", 0.3756, 0.2185, 0.307], ["O", 0.6075, 0.1664, 0.8787], ["O", 0.0156, 0.6177, 0.4241], ["La", 0.0791, 0.2858, 0.6536], ["Al", 0.2785, 0.9694, 0.976], ["Al", 0.4548, 0.6033, 0.4243], ["Al", 0.323, 0.8692, 0.4232], ["O", 0.1181, 0.8141, 0.1802], ["O", 0.2152, 0.0328, 0.1009], ["O", 0.7426, 0.009, 0.6185], ["La", 0.9767, 0.8221, 0.3828], ["O", 0.6137, 0.5843, 0.8413], ["Al", 0.8388, 0.9137, 0.6927], ["La", 0.6422, 0.5408, 0.63], ["O", 0.3867, 0.0624, 0.922], ["O", 0.688, 0.7859, 0.9723], ["O", 0.3524, 0.8413, 0.989], ["O", 0.1029, 0.7351, 0.9236], ["O", 0.2871, 0.3589, 0.0391], ["O", 0.5216, 0.4579, 0.4573], ["O", 0.5018, 0.8917, 0.7484], ["O", 0.6316, 0.988, 0.3818], ["La", 0.2088, 0.6532, 0.559], ["Al", 0.033, 0.5983, 0.8561], ["O", 0.7933, 0.959, 0.8486], ["O", 0.3226, 0.528, 0.8537], ["O", 0.125, 0.2478, 0.3895], ["O", 0.4556, 0.1705, 0.6751], ["La", 0.5825, 0.8741, 0.5434], ["O", 0.4164, 0.7533, 0.4273], ["Al", 0.3662, 0.4802, 0.7149], ["La", 0.5848, 0.9809, 0.9339], ["O", 0.2997, 0.5739, 0.1277], ["La", 0.2065, 0.2186, 0.2079], ["O", 0.8458, 0.5778, 0.6011], ["O", 0.9128, 0.2419, 0.8009], ["O", 0.9979, 0.4567, 0.7856], ["La", 0.5081, 0.0627, 0.2543], ["La", 0.4935, 0.4569, 0.152], ["O", 0.7802, 0.7413, 0.3085], ["O", 0.226, 0.1399, 0.5659], ["Al", 0.1878, 0.9441, 0.221], ["O", 0.9691, 0.3935, 0.4798], ["La", 0.775, 0.256, 0.1164], ["O", 0.7181, 0.5647, 0.0825], ["O", 0.789, 0.7689, 0.7431], ["O", 0.7246, 0.3922, 0.7752], ["O", 0.4925, 0.64, 0.0269], ["O", 0.5531, 0.3742, 0.9831], ["Al", 0.865, 0.5598, 0.0397], ["Al", 0.8686, 0.3837, 0.8284], ["La", 0.3984, 0.2498, 0.8759], ["Al", 0.6378, 0.6455, 0.984], ["O", 0.6788, 0.0874, 0.1297], ["Al", 0.9014, 0.5237, 0.4706], ["La", 0.1353, 0.5664, 0.2498], ["O", 0.2652, 0.3993, 0.6308], ["O", 0.1691, 0.9571, 0.8669], ["O", 0.756, 0.5037, 0.3955], ["La", 0.7513, 0.8886, 0.1768], ["Al", 0.6845, 0.6374, 0.3545], ["O", 0.0423, 0.6805, 0.7175], ["La", 0.6722, 0.1884, 0.7007], ["O", 0.9192, 0.8583, 0.0168], ["O", 0.1817, 0.8175, 0.4566]]}, "run_times": ["r²SCAN and HSE06 on the channel's crystal in our DFT code (8 atoms): 26 s on 16 vCPUs (Intel Xeon).", "melt, quench and vibrations of the glass with PET-MAD, 6 runs (105 atoms): 854 to 948 s each on 4 vCPUs (Intel Xeon).", "r²SCAN relaxation of the glass in our DFT code, 6 runs (105 atoms): 147 to 746 s each on 16 vCPUs (AMD EPYC, Intel Xeon).", "levels of the glass in our DFT code, once with HSE06 and twice with dielectric-dependent PBE0, 6 runs (105 atoms): 318 to 396 s each on 16 vCPUs (AMD EPYC, Intel Xeon).", "melt and quench of the insulator on the channel with PET-MAD, 10 runs (219 atoms): 588 to 718 s each on 16 vCPUs (Intel Xeon).", "r²SCAN relaxation of the stack in our DFT code, 10 runs (219 atoms): 97 to 202 s each on 16 vCPUs (AMD EPYC, Intel Xeon)."]}